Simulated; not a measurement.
{"formula": "EuMg2Si2", "space_group": "I4/mmm", "property": "plasma frequency and Fermi velocity", "method": {"name": "r²SCAN", "program": "The DFT code and BoltzTraP2 26.3.1", "known_error": "In our tests on 28 metals, its plasma frequencies missed the measured ones by 13% in the median and were mostly too high, most of all in the magnets Fe and FeSn, at 1.7 and 2.6 times the measured."}, "notes": ["BoltzTraP2 interpolated the bands from 444 irreducible k-points. The sums over the Fermi surface are at 300 K, without spin–orbit coupling. The plasma frequency is Drude's, unscreened. All electrons are taken to have one mean free path λ, which isn't calculated. Correlations that make electrons heavier are left out.", "These are the figures of the magnetic order that is given, and can change much with that order.", "The remaining notes are on the crystal's structure and ground state.", "r²SCAN puts Eu's filled 4f levels too high, which narrows the gap of a compound of divalent Eu or closes it, and its volume can be 5% too small.", "r²SCAN can choose the wrong magnetic order in a metal."], "caution": "The crystal's structure or ground state is in some doubt; see the notes after the results.", "structure": {"cell": {"a": 4.375, "c": 11.231}, "sites": [["Eu", "2a", 0, 0, 0], ["Mg", "4d", 0, 0.5, 0.25], ["Si", "4e", 0, 0, 0.3937]], "relaxed_in": "r²SCAN", "starting_structure": "a calculated one from the Alexandria database"}, "values": {"plasma_frequency_eV": 3.16, "rms_fermi_velocity_1e5_m_per_s": 4.41, "resistivity_times_mean_free_path_1e-16_ohm_m2": 23.8, "lowest_plasma_frequency_eV": 2.87, "highest_plasma_frequency_eV": 3.66, "resistivity_times_mean_free_path_along_best_axis_1e-16_ohm_m2": 17.1, "resistivity_times_mean_free_path_along_worst_axis_1e-16_ohm_m2": 29.7, "spin_polarisation_of_current_percent": 32}, "ground_state": {"method": "r²SCAN", "program": "dft", "energy_above_hull_meV_per_atom": 6, "magnetic_order": "ferromagnetic"}, "notes_on_the_results": {"notes": ["The plasma frequency is 2.87 eV in the ab plane and 3.66 along c, with a root mean square of 3.16.", "The resistivity times λ is 29.7 × 10⁻¹⁶ Ω m² in the ab plane and 17.1 along c, with a harmonic mean of 23.8.", "The mean plasma frequency is 2.57 eV for the majority spin and 1.83 eV for the minority spin, which add in squares. In these sums the two spins have 0.33 and 0.09 states per eV and atom, with root-mean-square velocities of 4.05 and 5.56 × 10⁵ m/s. With one relaxation time, the current's spin polarisation is 32%, in favour of the majority spin.", "The remaining notes are on the crystal's structure and ground state.", "Learned potentials relaxed some other structures of this formula and put them higher, and DFT didn't calculate them, so one may still be lower."]}, "run_times": {"this_property": ["r²SCAN single point with band energies (5 atoms, 864 k-points, bands at 89 k-points, spin-polarised): 28 s on 4 vCPUs (Intel Xeon).", "r²SCAN single point with band energies, 4 runs (5 atoms, 864 k-points, spin-polarised): from 8 s (bands at 180 k-points) to 19 s (bands at 444 k-points) on 16 vCPUs (Intel Xeon), summing to 53 s.", "BoltzTraP2, band interpolation and Boltzmann transport, 3 runs (5 atoms): from 14 s (11 bands, 89 irreducible k-points) to 16 s (12 bands, 444 irreducible k-points) on 4 vCPUs (Intel Xeon), summing to 45 s.", "Together these used 19 vCPU-minutes."]}}